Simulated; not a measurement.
{"formula": "Tc3Ir", "space_group": "P6_3/mmc", "property": "relaxed structure and formation energy", "method": {"name": "r²SCAN", "program": "dft", "known_error": "On alloys and other crystals with few anions or none in our tests, it missed measured formation enthalpies by 0.05 eV per atom and volumes by 1.5% on average. Its competing phases and elements may have used any of our builds. Put on one zero, their energies agreed within 0.13 meV per atom in nine of ten, but about one magnetic run in fifty ended in another state."}, "notes": ["A learned potential took the relaxation's first steps, and DFT finished it. No distortion of lower symmetry was looked for, except any that an order of spins or orbitals brings, so the crystal may be unstable against one.", "The values with spin–orbit coupling rest on a further run, with no atom moved. All the others leave it out.", "The hull is built from a list of measured and predicted phases of these elements, in the same method. Most of those were relaxed by a learned potential and then loosely by DFT, which in a few left the potential's cell as it was.", "In our tests the cohesive energies of 22 transition metals missed by 0.4 eV per atom on average, and a compound carries its elements' errors in proportion.", "The density takes Tc's mass number as 98.", "The states at the Fermi level are averaged over about 0.1 eV.", "The formation energy is relative to hcp Tc and fcc Ir.", "The relaxed crystal is itself among the listed phases, one from the Materials Project.", "Technetium has no stable isotope, so this crystal is radioactive."], "structure": {"cell": {"a": 5.492, "c": 4.332}, "sites": [["Tc", "6h", 0.8387, 0.6774, 0.25], ["Ir", "2c", "1/3", "2/3", 0.25]], "relaxed_in": "r²SCAN", "before_relaxation": {"source": "a calculated one from the Materials Project", "space_group": "P6_3/mmc", "cell": {"a": 5.496, "c": 4.342}, "sites": [["Tc", "6h", 0.8397, 0.6794, 0.25], ["Ir", "2c", "1/3", "2/3", 0.25]]}}, "values": {"formation_energy_eV_per_atom": -0.246, "energy_above_hull_meV_per_atom": 0, "cohesive_energy_eV_per_atom": 6.72, "band_gap_eV": 0.0, "states_at_fermi_level_per_eV_per_atom": 0.94, "unenhanced_sommerfeld_coefficient_mJ_per_K2_per_mol_of_atoms": 2.22, "density_g_per_cm3": 14.26, "volume_Å3_per_atom": 14.14, "magnetic_order": "none", "formation_energy_with_spin_orbit_eV_per_atom": -0.249, "band_gap_with_spin_orbit_eV": 0.0, "states_at_fermi_level_with_spin_orbit_per_eV_per_atom": 0.9, "dimensions_of_bonding": 3, "is_polar": false, "nearest_neighbours_Å": {"Tc–Tc": 2.65, "Tc–Ir": 2.71}, "neighbours": {"Tc": "8 Tc (4 at 2.65, 2 at 2.66 and 2 at 2.83 Å) and 4 Ir (2 at 2.71 and 2 at 2.75 Å) [anticuboctahedron]", "Ir": "12 Tc (6 at 2.71 and 6 at 2.75 Å) [anticuboctahedron]"}, "shortest_distances_of_other_pairs_Å": {"Ir–Ir": 3.84}, "lowest_mixture_of_other_formulas": [{"formula": "Tc15Ir", "space_group": "Amm2", "share_of_atoms": 0.571, "formation_energy_eV_per_atom": -0.059, "structure_is_by_analogy": true}, {"formula": "TcIr", "space_group": "Pmma", "share_of_atoms": 0.429, "formation_energy_eV_per_atom": -0.326, "structure_is_from": "OQMD"}], "energy_above_that_mixture_meV_per_atom": -73}, "notes_on_the_results": {"notes": ["Learned potentials relaxed some other structures of this formula and put them higher, and DFT didn't calculate them. The nearest are in space groups Pm-3m and I4/mmm, and are estimated to lie about 120 and 145 meV per atom higher.", "No lower state came from starting with parallel or opposed spins."]}, "run_times": {"relaxation_and_ground_state": ["r²SCAN single point, 15 runs (8 atoms): from 6 s (96 k-points, spin-polarised) to 34 s (392 k-points, spin-polarised, light settings) on 4 vCPUs (Intel Xeon), summing to 4.7 min.", "r²SCAN single point, 2 runs (16 atoms, spin-polarised, light settings): 20 s (196 k-points) and 28 s (192 k-points) on 16 vCPUs (Intel Xeon).", "r²SCAN relaxation (8 atoms, 441 k-points, 6 steps): 20 s on 4 vCPUs (Intel Xeon).", "r²SCAN relaxation (8 atoms, 972 k-points, 5 steps): 12 s on 16 vCPUs (Intel Xeon).", "r²SCAN single point with band energies (8 atoms, 441 k-points, bands at 166 k-points): 22 s on 4 vCPUs (Intel Xeon).", "r²SCAN single point with density of states (8 atoms, 189 k-points, 1,512-point k-mesh for the density of states): 18 s on 4 vCPUs (Intel Xeon).", "r²SCAN+SOC single point with density of states (8 atoms, 189 k-points, 1,512-point k-mesh for the density of states): 19 s on 16 vCPUs (Intel Xeon).", "Together these used 44 vCPU-minutes."]}}